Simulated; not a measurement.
{"formula": "In2UBr4Cl2", "space_group": "C2/m", "property": "effective masses", "method": {"name": "r²SCAN+U without spin–orbit coupling or phonons, as the bare bands' conductivity masses, averaged over each edge's carriers at 300 K", "program": "The DFT code and BoltzTraP2 26.3.1"}, "notes": ["A carrier's mass is the harmonic mean over directions.", "The distance to the next band is the least at one k-point, among the states within 0.1 eV of the edge.", "A density-of-states mass is that of one band with both spins which would hold as many carriers.", "The moments are held in their order, which a real crystal may have lost at 300 K. Another order, even of nearly the same energy, can halve or double a heavy mass.", "Values are capped at 50 mₑ. A heavier mass is only rough, and the interpolation's noise can make it far too light.", "These masses can depend strongly on the U, and with the same U two codes differed by a quarter in one of our tests. Real carriers in such a crystal may hop as small polarons, which are left out.", "In reality an actinide's 5f bands are much changed by spin–orbit coupling and by correlation, which are left out, so the figures for any edge that is made of them are only a rough guide.", "Coordinates of k are in the reciprocal axes of the conventional cell.", "The remaining notes are on the crystal's structure and ground state.", "The ground state's moments on uranium are the spins alone, without the orbital moments that spin–orbit coupling brings. The real moments on uranium, and their order, may be quite different, or they may vanish.", "In our tests on UO₂, CeO₂ and CeF₃, the gap in r²SCAN+U was about 1 to 3 eV too narrow (against the measured gaps in Chen and Kaltsoyannis, J. Phys. Chem. C 126, 11426, 2022; Lukens et al., Chemical Science, 2023; and Itoh et al., Journal of Luminescence, 2009).", "With spin–orbit coupling a gap in r²SCAN+U is usually too narrow, so it needn't be nearer the real one than the gap without.", "r²SCAN+U can choose the wrong magnetic order, or give one to a crystal that really has none."], "caution": "Some of these results are doubtful; see the notes after them.", "values": {"electron_mass_mₑ": 27, "electron_masses_by_direction_mₑ": {"at 24° from [101]": 15, "along b": 34, "at 12° from [10−1]": "over 50"}, "electron_density_of_states_mass_mₑ": 9.4, "effective_density_of_conduction_states_at_300_K_per_cm3": 7.2e+20, "conduction_bottom_at": "zone-boundary point k = (1, 0, −0.5)", "distance_to_the_next_conduction_band_of_its_spin_eV": 0.01, "distance_to_the_conduction_bottom_of_the_other_spin_eV": 0.93, "hole_mass_mₑ": 4.5, "hole_masses_by_direction_mₑ": {"at 3° from [10−1]": 3.0, "at 28° from the normal to the ab plane": 5.2, "along b": 6.5}, "hole_density_of_states_mass_mₑ": 2.9, "effective_density_of_valence_states_at_300_K_per_cm3": 1.2e+20, "valence_top_at": "zone-boundary point k = (0, 0, 0.5)", "distance_to_the_next_valence_band_of_its_spin_eV": 0.01, "distance_to_the_valence_top_of_the_other_spin_eV": 0.33}, "structure": {"cell": {"a": 12.882, "b": 7.694, "c": 6.551, "beta": 99.12}, "sites": [["In", "4i", 0.2994, 0, 0.7582], ["U", "2a", 0, 0, 0], ["Br", "8j", 0.1115, 0.252, 0.8111], ["Cl", "4i", 0.1492, 0, 0.3153]], "relaxed_in": "r²SCAN+U (U = 1 eV on uranium)", "starting_structure": "a calculated one from the Alexandria database"}, "ground_state": {"method": "r²SCAN+U", "program": "dft", "energy_above_hull_meV_per_atom": 76, "magnetic_order": "ferromagnetic", "kind_of_order_is_decided_in_this_method": false}, "notes_on_the_results": {"notes": ["Electrons, whose edge lies at the zone-boundary point k = (1, 0, −0.5): 14.8 mₑ at 24° from [101], 34.2 along b and 61 at 12° from [10−1], with a harmonic mean of 26.5. Their density-of-states mass, that of one band with both spins which would hold as many carriers as all their valleys do, is 9.40 mₑ. At the edge's own wavevector, the next band of its spin lies 0.16 eV higher. Among the states within 0.1 eV of the edge, that vertical distance falls to about 0.01 eV. The other spin's edge lies about 0.93 eV higher.", "HSE06 puts the conduction bottom at Γ, so the electrons' masses may differ from these.", "HSE06 puts the valence top at zone-boundary point k = (0.5, 0.5, −0.5), so the holes' masses may differ from these.", "The remaining notes are on the crystal's structure and ground state.", "The magnetic order is undecided, since the lowest states are too close to rank with confidence.", "The gap depends on the order: in r²SCAN+U and on the same k-points, another state, with opposed spins and no net moment, has a gap that is 0.09 eV wider."], "on_the_method": {"known_error": "We have no test on magnets or on bands as narrow as its electrons' and holes', whose masses depend strongly on the functional and the U, and whose real carriers often hop as small polarons."}}, "run_times": {"this_property": ["r²SCAN+U single point with band energies, 4 runs (9 atoms, 144 k-points, spin-polarised): from 14 s (bands at 55 k-points) to 1.7 min (bands at 320 k-points) on 16 vCPUs, summing to 4.1 min.", "BoltzTraP2, band interpolation and Boltzmann transport (9 atoms, 8 bands, 233 irreducible k-points): 7 s on 4 vCPUs (Intel Xeon).", "Together these used 67 vCPU-minutes."]}}